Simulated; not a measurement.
{"formula": "CuOsF6", "space_group": "R-3", "property": "magnetic ground state among collinear orders", "method": {"name": "r²SCAN", "program": "dft", "known_error": "On insulators without a U in our tests, it told rightly whether a magnet has a net moment or is an antiferromagnet in 124 of 135, missed measured ordered moments by 0.4 μB on average, and gave an order to 9 of 22 that really have none. Its competing phases and elements may have used any of our builds. Put on one zero, their energies agreed within 0.13 meV per atom in nine of ten, but about one magnetic run in fifty ended in another state."}, "notes": ["The moments are spins alone, and a site's is that within a sphere whose radius is about 0.4 of its atom's shortest bond. That holds only a third to three quarters of a 4d or 5d ion's spin.", "The values with spin–orbit coupling rest on a further run, with no atom moved and the spins started along c. All the others leave it out.", "The magnetic orders were compared without spin–orbit coupling, which is strong on Os, and can change which is lowest."], "caution": "Some of these results are doubtful; see the notes after them.", "values": {"magnetic_order": "ferromagnetic", "kind_of_order_is_decided_in_this_method": true, "net_moment_μB_per_formula_unit": 3.0, "magnetisation_T": 0.34, "site_moments_μB": {"Cu": 0.45, "Os": 1.22, "F": 0.1}, "with_spin_orbit": {"sizes_of_spin_moments_μB": {"Cu": 0.46, "Os": 1.16}, "net_spin_moment_μB_per_formula_unit": 2.9}, "without_it_on_the_same_k_points": {"sizes_of_spin_moments_μB": {"Cu": 0.45, "Os": 1.22}, "net_spin_moment_μB_per_formula_unit": 3.0}, "list_of_orders": [{"order": "parallel spins", "energy_meV_per_magnetic_atom": 0}, {"order": "spins opposed in 1/6 of the Cu–Os pairs at 3.72 Å, 1/3 of the Cu–Cu pairs at 5.02 Å and 1/3 of the Os–Os pairs at 5.02 Å", "energy_meV_per_magnetic_atom": 10.5}, {"order": "spins opposed in 1/3 of the Cu–Os pairs at 3.72 Å, 2/3 of the Cu–Cu pairs at 5.02 Å and 2/3 of the Os–Os pairs at 5.02 Å (0.3 μB on Cu)", "energy_meV_per_magnetic_atom": 19.4}]}, "structure": {"cell": {"a": 5.016, "c": 13.978}, "sites": [["Cu", "3a", 0, 0, 0], ["Os", "3b", 0, 0, 0.5], ["F", "18f", 0.0161, 0.3635, 0.247]], "relaxed_in": "r²SCAN", "starting_structure": "a calculated one, made by putting other elements into a structure from the Materials Project or the Crystallography Open Database and relaxing it with the learned potential PET-OMat"}, "ground_state": {"method": "r²SCAN", "program": "dft", "energy_above_hull_meV_per_atom": 9}, "notes_on_the_results": {"notes": ["By their coarse meshes of k-points, the list's energies can be several meV off.", "This is the lowest state found from ten collinear starts. The list's distances and energies, per Cu or Os atom, are from rougher runs with fewer k-points, on the structure relaxed from parallel spins. With the two compared states relaxed and with the full k-points, the best other state of short period (spins opposed in 1/3 of the Cu–Os pairs at 3.72 Å, 2/3 of Cu–Cu at 5.02 Å and 2/3 of Os–Os at 5.02 Å) lies 9.7 meV per Cu or Os atom higher. An order that turns over less often, as with two layers up and two down, or unevenly, as with one spin in four, lies closer to parallel spins, at +5.7 meV per Cu or Os atom with the full k-points, but isn't counted as the best other state. The list leaves out further states, from +32 up.", "The best other state, which lay at +19.4 meV per Cu or Os atom in the rougher runs, has relaxed into a structure that differs from the ground state's by a strain of up to 3.4% and shifts of up to 0.07 Å. A start with parallel spins that is relaxed from there reaches no clearly lower form.", "The Cu and Os ions lie on a symmetry axis and, by a rough count from the net moment, may have their d level partly filled, and no run started from a Jahn–Teller distortion that alternates from ion to ion. So r²SCAN could have missed a gap that needs such a distortion, or an order of the orbitals or charges.", "Without a U, the gap in r²SCAN of a compound with moments on an open d shell can be several times too narrow."]}}